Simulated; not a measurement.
{"formula": "Ca2Ag3TaO6", "space_group": "C2/m", "property": "band gap under pressure", "method": {"name": "r²SCAN, from cells of slightly less and more volume with the shape and atoms relaxed, at 0 K", "program": "dft", "known_error": "In our tests of r²SCAN on nine mostly stiff crystals without moments, the gap's dE/d ln V was on average 1.0 eV from the measured one and its dE/dP 7 meV per GPa, though a soft crystal's error per GPa can be many times that."}, "notes": ["The slopes leave out spin–orbit coupling, which can change them.", "The remaining notes are on the crystal's structure and ground state.", "r²SCAN puts Cu's and Ag's filled d levels too high, so such a compound's gap is typically 0.8 to 1.5 eV too narrow, and can close."], "caution": "Some of these results are doubtful; see the notes after them.", "structure": {"cell": {"a": 5.827, "b": 10.102, "c": 6.546, "beta": 107.6}, "sites": [["Ag", "2a", 0, 0, 0], ["Ag", "4g", 0, 0.3477, 0], ["Ca", "4h", 0, 0.1667, 0.5], ["Ta", "2d", 0, 0.5, 0.5], ["O", "4i", 0.1522, 0, 0.3289], ["O", "8j", 0.0871, 0.3547, 0.3299]], "relaxed_in": "r²SCAN", "starting_structure": "a guess, made by putting other elements into another crystal's structure, and relaxing or resizing it with learned potentials"}, "values": {"gap_slope_with_pressure_meV_per_GPa": 11.3, "gap_slope_with_log_volume_eV": -1.11, "least_direct_gap_slope_with_log_volume_eV": -0.82, "hydrostatic_bulk_modulus_GPa": 98.3}, "ground_state": {"method": "r²SCAN", "program": "dft", "energy_above_hull_meV_per_atom": 0, "band_gap_eV": 2.25, "band_gap_with_spin_orbit_eV": 2.23, "magnetic_order": "none"}, "notes_on_the_results": {"notes": ["With 2% less and more volume (steps of 0.02 in ln V), and the shape and atoms relaxed, the pressure changes by +2.05 and −1.88 GPa, which is a bulk modulus of 98.3 GPa. Each 1% of volume changes a by 0.39%, b by 0.46% and c by 0.16%, and the angles too.", "The r²SCAN gap changes by +19 meV when squeezed and by −25 meV when stretched, so dE/d ln V is −1.11 eV and dE/dP is 11.3 meV per GPa.", "The least direct gap changes by +16 meV when squeezed and by −17 meV when stretched, so its dE/d ln V is −0.82 eV and its dE/dP is 8.4 meV per GPa.", "A slope of under 1 eV in the volume is within the method's error, so even its sign is unsure."]}, "run_times": {"this_property": ["r²SCAN relaxation in a fixed cell, 7 runs (12 atoms, 245 k-points): from 11 s (2 steps) to 21 s (5 steps) on 16 vCPUs (AMD EPYC), summing to 1.9 min.", "r²SCAN single point with band energies, 3 runs (12 atoms, bands at 59 k-points): from 15 s (48 k-points) to 17 s (60 k-points) on 4 vCPUs (AMD EPYC), summing to 49 s.", "Together these used 34 vCPU-minutes."]}}